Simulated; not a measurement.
{"formula": "YMgCu4", "space_group": "F-43m", "property": "surface energy and work function", "of": {"face": "(1 1 1)", "terminations": ["half a plane of Mg, with Cu at 0.50 Å beneath it as cut", "half a plane of Mg, with 3 Cu at 1.55 Å beneath it as cut"]}, "method": {"name": "r²SCAN on a slab", "program": "dft", "known_error": "In our r²SCAN tests, work functions were 0.2 eV too low on average and up to 0.7 (37 faces of 16 crystals), and five elements' mean surface energies within 21% of measurement; compounds' are untested."}, "notes": ["The surface stress is rough: in our test on one face of a metal, it went from 0.8 to 1.9 N/m with the mesh and the thickness.", "The cut leaves half of one plane on each side, and a face that ends in a whole plane can have very different values.", "The cut breaks 27.0 Mg–Cu (2.97 Å), 13.5 Cu–Cu (2.51 Å), 13.5 Y–Cu (2.98 Å) and 9.0 Y–Mg (3.10 Å) bonds per nm², for the two new faces together.", "The slab's two sides differ, so its energy and stress are their means, and any pair of numbers is in the order of the terminations.", "The slab is bare and stoichiometric. A learned potential (PET-OMat) chose its cut and starting positions, from which r²SCAN relaxed it, with its middle held. A reconstruction may have been missed, and no other thickness was tried."], "values": {"mean_surface_energy_J_per_m2": 1.48, "work_function_eV": [3.89, 3.48], "mean_tensile_surface_stress_averaged_over_directions_N_per_m": 1.3, "outer_atoms_move_out_from_slab_middle_A": [{"Mg": 0.01}, {"Mg": -0.2}]}, "structure": {"cell": {"a": 7.169}, "sites": [["Y", "4a", 0, 0, 0], ["Mg", "4c", 0.25, 0.25, 0.25], ["Cu", "16e", 0.6236, 0.6236, 0.6236]], "relaxed_in": "r²SCAN", "starting_structure": "a calculated one from the Materials Project", "slab": {"atoms": 48, "thickness_A": 16.6, "surface_cell": {"a": 5.07, "b": 8.78, "gamma": 90.0}}}, "ground_state": {"method": "r²SCAN", "program": "dft", "energy_above_hull_meV_per_atom": 0, "magnetic_order": "none"}, "notes_on_the_results": {"notes": ["Another cut of this face gives 1.46 J/m², as the mean of its two sides."]}, "run_times": {"this_property": ["The learned potential PET-OMat, first guess at the structure, which DFT may not use (6 atoms): 10 s on 4 vCPUs (AMD EPYC).", "The learned potential PET-OMat, screening and relaxations of candidate slabs, 4 runs (at most 112 atoms): from 34 s (1 face) to 2.6 min (7 faces) on 16 vCPUs, summing to 4.5 min.", "r²SCAN relaxation in a fixed cell, 6 runs (cell with vacuum): from 21 s (24 atoms, 64 k-points, 4 steps) to 2.8 min (48 atoms, 40 k-points, 4 steps) on 16 vCPUs (AMD EPYC), summing to 7.4 min.", "r²SCAN single point, 8 runs: from 28 s (24 atoms, 121 k-points, cell with vacuum) to 2.9 min (48 atoms, 77 k-points, cell with vacuum) on 16 vCPUs (AMD EPYC), summing to 9.2 min.", "r²SCAN single point, 3 runs (6 atoms): from 76 s (1,936 k-points) to 2.4 min (2,288 k-points) on 4 vCPUs (AMD EPYC), summing to 5.0 min.", "Together these used 6.0 vCPU-hours.", "These runs were for 6 cuts of its faces together."]}}